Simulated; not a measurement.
{"formula": "AlPO4", "space_group": "I-4", "property": "Seebeck coefficient against doping and temperature", "of": {"carriers": "electrons"}, "method": {"name": "Boltzmann equation at a constant relaxation time, on r²SCAN's bands with spin–orbit coupling", "program": "The DFT code and BoltzTraP2 26.3.1", "known_error": "In our only tests with gaps over 1 eV in r²SCAN, on three oxides and TiCoSb, whose gaps reach 2.2 eV, it fell short of all 14 measured coefficients, typically by a third."}, "notes": ["BoltzTraP2 interpolated the bands from 109 k-points that symmetry leaves distinct, and misses further points near the edges by about 1 meV.", "Each mass is that of one parabolic band with as many electrons and the same conductivity or Seebeck coefficient.", "The values without an axis are for grains of all orientations side by side.", "While one sign of carrier conducts, the coefficient depends on how the relaxation time changes with energy, and not on its length. The second set of values has scattering in proportion to the density of states, which in doped crystals missed measurements by more, nearly always falling short, and sometimes had the wrong sign.", "The highest power factor is sought among the dopings of 10¹⁷ to 10²¹ per cm³ that give the coefficient the carriers' own sign, and leave the Fermi level within 0.5 eV of the gap.", "Doping only moves the Fermi level in the static crystal's bands, which is crude at 10²¹ per cm³. Phonon drag and polarons are left out, and whether the crystal can be so doped or so heated isn't calculated.", "The remaining notes are on the crystal's structure and ground state.", "A real form can lie above another if it is made at high pressure or temperature. DFT can also misrank two forms, as r²SCAN puts rutile above anatase, and hcp Co above bcc.", "The gap in r²SCAN is typically 20 to 30% too narrow, by our tests."], "caution": "Some of these results are doubtful; see the notes after them.", "values": {"net_doping_per_cm3": [1e+18, 1e+19, 1e+20, 1e+21], "seebeck_coefficient_microvolt_per_K": {"300 K": [-419, -227, -76, null], "600 K": [-509, -313, -135, null], "900 K": [-562, -365, -179, null]}, "seebeck_coefficient_with_scattering_by_density_of_states_microvolt_per_K": {"300 K": [-370, -184, -51, null], "600 K": [-462, -267, -99, null], "900 K": [-514, -318, -138, null]}, "seebeck_coefficient_by_axis_microvolt_per_K": {"a": {"300 K": [-419, -227, -76, null], "600 K": [-509, -313, -136, null], "900 K": [-562, -365, -179, null]}, "c": {"300 K": [-419, -227, -76, null], "600 K": [-509, -313, -135, null], "900 K": [-562, -365, -179, null]}}, "conductivity_over_relaxation_time_1e18_per_ohm_m_s": {"300 K": [0.05, 0.49, 4.8, null], "600 K": [0.049, 0.49, 4.8, null], "900 K": [0.048, 0.48, 4.7, null]}, "conductivity_over_relaxation_time_by_axis_1e18_per_ohm_m_s": {"a": {"300 K": [0.05, 0.49, 4.8, null], "600 K": [0.049, 0.49, 4.8, null], "900 K": [0.048, 0.48, 4.7, null]}, "c": {"300 K": [0.05, 0.49, 4.8, null], "600 K": [0.049, 0.49, 4.8, null], "900 K": [0.048, 0.48, 4.7, null]}}, "fermi_level_above_the_conduction_band_bottom_eV": {"300 K": [-0.06, 0.01, 0.13, null], "600 K": [-0.18, -0.05, 0.12, null], "900 K": [-0.31, -0.13, 0.09, null]}, "conductivity_mass_in_electron_masses": {"300 K": [0.57, 0.57, 0.58, null], "600 K": [0.58, 0.58, 0.59, null], "900 K": [0.59, 0.59, 0.6, null]}, "seebeck_mass_in_electron_masses": {"300 K": [0.56, 0.56, 0.57, null], "600 K": [0.57, 0.57, 0.57, null], "900 K": [0.57, 0.57, 0.57, null]}, "highest_power_factor_over_relaxation_time_1e10_W_per_m_K2_s": {"300 K": 3.1, "600 K": 8.8, "900 K": 16}, "doping_at_that_power_factor_per_cm3": {"300 K": 4e+19, "600 K": 1e+20, "900 K": 2e+20}, "seebeck_coefficient_at_that_power_factor_microvolt_per_K": {"300 K": -129, "600 K": -130, "900 K": -131}, "gap_of_these_bands_eV": 6.49}, "structure": {"cell": {"a": 5.003, "c": 7.388}, "sites": [["Al", "2a", 0, 0, 0], ["P", "2c", 0, 0.5, 0.25], ["O", "8g", 0.0995, 0.2696, 0.1323]], "relaxed_in": "r²SCAN", "starting_structure": "a calculated one from the Materials Project"}, "ground_state": {"method": "r²SCAN", "program": "dft", "energy_above_hull_meV_per_atom": 7, "magnetic_order": "none"}, "notes_on_the_results": {"notes": ["The bands have a gap of 6.49 eV, against a gap of 6.49 eV without spin–orbit coupling.", "Within 0.3 eV of their bottom, the conduction bands have minima at Γ (one valley).", "A null Seebeck coefficient at one doping is where the Fermi level would lie over 0.5 eV beyond the gap, which wasn't calculated.", "The remaining notes are on the crystal's structure and ground state.", "The crystal lies 7 meV per atom above another structure of this formula, a measured one (COD 9010367) in space group P3_121."]}, "run_times": {"this_property": ["r²SCAN+SOC single point with band energies, 2 runs (6 atoms, 5×5×5 k-mesh): 6 s (bands at 45 k-points) and 7 s (bands at 67 k-points) on 16 vCPUs (AMD EPYC).", "r²SCAN+SOC single point with band energies (6 atoms, 5×5×5 k-mesh, bands at 21 k-points): 9 s on 4 vCPUs (AMD EPYC).", "BoltzTraP2, band interpolation and Boltzmann transport (6 atoms, 8 bands, 109 irreducible k-points): 9 s on 4 vCPUs (AMD EPYC).", "BoltzTraP2, band interpolation and search for valleys (6 atoms, 8 bands, 109 irreducible k-points): 4 s on 4 vCPUs (AMD EPYC).", "Together these used 4.9 vCPU-minutes."]}}